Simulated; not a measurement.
{"formula": "C2H3N3S", "space_group": "P2_1/c", "property": "effective masses", "method": {"name": "r²SCAN+rVV10 without spin–orbit coupling or phonons, as the bare bands' conductivity masses, averaged over each edge's carriers at 300 K", "program": "The DFT code and BoltzTraP2 26.3.1"}, "notes": ["A carrier's mass is the harmonic mean over directions.", "The distance to the next band is the least at one k-point, among the states within 0.1 eV of the edge.", "Coordinates of k are in the reciprocal axes of the conventional cell.", "The remaining notes are on the crystal's structure and ground state.", "In a crystal of molecules, the gap in r²SCAN+rVV10 was typically 35 to 45% narrower than by G₀W₀ in our tests."], "caution": "Some of these results are doubtful; see the notes after them.", "structure": {"cell": {"a": 5.468, "b": 13.285, "c": 6.304, "beta": 122.04}, "sites": [["C", "4e", 0.1091, 0.1706, -0.0012], ["C", "4e", 0.3527, 0.5916, 0.679], ["H", "4e", 0.3048, 0.2093, 0.0433], ["H", "4e", 0.2665, 0.073, 0.4938], ["H", "4e", 0.3017, 0.0084, 0.7583], ["N", "4e", 0.078, 0.1231, 0.1624], ["N", "4e", 0.1838, 0.5783, 0.4339], ["N", "4e", 0.3827, 0.0546, 0.6794], ["S", "4e", 0.1895, 0.6639, 0.8025]], "relaxed_in": "r²SCAN+rVV10", "starting_structure": "a measured one from the Crystallography Open Database"}, "values": {"electron_mass_mₑ": 4.9, "electron_masses_by_direction_mₑ": {"at 4° from c": 3.8, "at 4° from the normal to the bc plane": 5.2, "along b": 6.5}, "electron_density_of_states_mass_mₑ": 6.4, "effective_density_of_conduction_states_at_300_K_per_cm3": 4.1e+20, "conduction_bottom_at": "near k = (0.46, 0, −0.37)", "distance_to_the_next_conduction_band_eV": 0.0, "hole_mass_mₑ": 18, "hole_masses_by_direction_mₑ": {"along b": 9.8, "at 4° from c": 24, "at 4° from the normal to the bc plane": 44}, "hole_density_of_states_mass_mₑ": 21, "effective_density_of_valence_states_at_300_K_per_cm3": 2.4e+21, "valence_top_at": "near k = (0.11, 0, −0.4)", "distance_to_the_next_valence_band_eV": 0.0}, "ground_state": {"method": "r²SCAN+rVV10", "program": "dft", "energy_above_hull_meV_per_atom": 223, "magnetic_order": "none"}, "notes_on_the_results": {"notes": ["A check of the slopes at some points suggests that the interpolation makes the holes about 9% too heavy."], "on_the_method": {"known_error": "We have no test on crystals of molecules or on bands as narrow as its electrons' and holes', whose masses depend strongly on the functional, and whose real carriers often hop as small polarons."}}, "run_times": {"this_property": ["r²SCAN+rVV10 single point with band energies, 7 runs (36 atoms, 24 k-points): from 5 s (bands at 2 k-points) to 27 s (bands at 320 k-points) on 16 vCPUs (AMD EPYC), summing to 2.0 min.", "BoltzTraP2, band interpolation and Boltzmann transport (36 atoms, 8 bands, 560 irreducible k-points): 22 s on 4 vCPUs (AMD EPYC).", "Together these used 34 vCPU-minutes."]}}